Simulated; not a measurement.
{"formula": "Pd8Al21", "space_group": "I4_1/a", "property": "core-level shift in X-ray photoemission", "of": {"line": "Al 2p", "reference": "aluminium, in space group 225"}, "method": {"name": "r²SCAN without spin–orbit coupling, with a core electron lifted to the Fermi level on one atom in a supercell of 58 atoms, and the valence electrons relaxed (ΔSCF). Our own script subtracts the reference crystal's result", "program": "VASP 6.6.1", "known_error": "In our tests on 43 lines of metals it missed the measured shifts by 0.3 eV on average, and Pd's and Pt's in intermetallics were about 0.6 too high."}, "notes": ["The sites of Al are numbered as the structure lists them, and a value without a site is the mean over its atoms.", "A positive shift is a higher binding energy than the reference's. The initial-state part is from the level's depth in the ground state, and the screening part is positive where the hole is screened less well than in the reference. Satellites, vibrations and surfaces are left out.", "The level's depth is from the crystal's own cell, and the screening part from two runs of the supercell with the same settings, with the hole and without. There the hole's atom is a species of its own, and the others may have softer PAW files.", "The reference was calculated at its measured structure."], "values": {"binding_energy_from_the_fermi_level_eV": 72.93, "binding_energy_shift_eV": 0.23, "initial_state_part_eV": 0.12, "screening_part_eV": 0.11, "binding_energy_from_the_fermi_level_by_site_eV": {"Al1": 73.0, "Al2": 72.88, "Al3": 72.7, "Al4": 73.16, "Al5": 72.91, "Al6": 72.96}, "binding_energy_shift_by_site_eV": {"Al1": 0.3, "Al2": 0.18, "Al3": 0.0, "Al4": 0.46, "Al5": 0.21, "Al6": 0.26}, "initial_state_part_by_site_eV": {"Al1": 0.09, "Al2": 0.06, "Al3": -0.13, "Al4": 0.49, "Al5": 0.08, "Al6": 0.1}, "screening_part_by_site_eV": {"Al1": 0.21, "Al2": 0.12, "Al3": 0.13, "Al4": -0.03, "Al5": 0.13, "Al6": 0.16}, "counted_from": "the Fermi level", "reference_counted_from": "the Fermi level"}, "structure": {"origin_choice": 2, "cell": {"a": 12.979, "c": 10.684}, "sites": [["Pd", "16f", 0.0933, 0.1195, 0.9694], ["Pd", "16f", 0.0999, 0.4635, 0.6688], ["Al", "4a", 0, 0.25, 0.125], ["Al", "16f", 0.0088, 0.4679, 0.145], ["Al", "16f", 0.054, 0.1608, 0.7249], ["Al", "16f", 0.0711, 0.1565, 0.3524], ["Al", "16f", 0.0865, 0.498, 0.4267], ["Al", "16f", 0.2105, 0.032, 0.1493]], "relaxed_in": "r²SCAN", "starting_structure": "a calculated one from the Materials Project"}, "ground_state": {"method": "r²SCAN", "program": "our DFT code", "energy_above_hull_meV_per_atom": 0, "magnetic_order": "none"}, "run_times": {"this_property": ["VASP, r²SCAN ground state with its core levels, 2 runs: 12 s (1 atom, 23×23×23 k-mesh) and 51 min (58 atoms, 96 k-points) on 16 vCPUs.", "VASP, r²SCAN ΔSCF core-level binding energy from a ground state and a core-hole run, 7 runs: from 77 s (27 atoms, 4×4×4 k-mesh) to 11 min (58 atoms, 3×3×3 k-mesh) on 16 vCPUs, summing to 46 min.", "Together these used 26 vCPU-hours.", "Its runs, timed or not, include those on its reference."]}}